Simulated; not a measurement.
{"formula": "Ba4ZnNb3O12", "space_group": "Im-3m", "property": "relaxed structure and formation energy", "method": {"name": "r²SCAN", "program": "dft", "known_error": "On oxides and halides in our tests, it missed measured formation enthalpies by 0.07 eV per atom and volumes by 1% on average. Its competing phases and elements may have used any of our builds. Put on one zero, their energies agreed within 0.13 meV per atom in nine of ten, but about one magnetic run in fifty ended in another state."}, "notes": ["A learned potential took the relaxation's first steps, and DFT finished it. No distortion of lower symmetry was looked for, except any that an order of spins or orbitals brings, so the crystal may be unstable against one.", "The hull is built from a list of measured and predicted phases of these elements, in the same method. Most of those were relaxed by a learned potential and then loosely by DFT, which in a few left the potential's cell as it was.", "In our tests the cohesive energies of 22 transition metals missed by 0.4 eV per atom on average, and a compound carries its elements' errors in proportion.", "The states at the Fermi level are averaged over about 0.1 eV.", "A label such as O1 counts that element's sites, in the structure's order.", "The formation energy is relative to bcc Ba, hcp Zn, bcc Nb and O₂ molecules.", "Our list of phases has no other structure of this formula, so none was compared.", "Without a U, r²SCAN can turn an insulating oxide or halide with moments into a metal.", "r²SCAN can give a metal moments that are too large, or that the real one lacks, and can choose the wrong order."], "caution": "Some of these results are doubtful; see the notes after them.", "structure": {"cell": {"a": 8.199}, "sites": [["Ba", "8c", 0.25, 0.25, 0.25], ["Zn", "2a", 0, 0, 0], ["Nb", "6b", 0, 0.5, 0.5], ["O", "12d", 0.25, 0, 0.5], ["O", "12e", 0.2614, 0, 0]], "relaxed_in": "r²SCAN", "before_relaxation": {"source": "a calculated one from the Alexandria database", "space_group": "Im-3m", "cell": {"a": 8.313}, "sites": [["Ba", "8c", 0.25, 0.25, 0.25], ["Zn", "2a", 0, 0, 0], ["Nb", "6b", 0, 0.5, 0.5], ["O", "12d", 0.25, 0, 0.5], ["O", "12e", 0.2611, 0, 0]]}}, "values": {"formation_energy_eV_per_atom": -3.014, "energy_above_hull_meV_per_atom": 43, "cohesive_energy_eV_per_atom": 6.16, "band_gap_eV": 0.0, "states_at_fermi_level_per_eV_per_atom": 0.25, "unenhanced_sommerfeld_coefficient_mJ_per_K2_per_mol_of_atoms": 0.58, "density_g_per_cm3": 6.54, "volume_Å3_per_atom": 13.78, "magnetic_order": "ferromagnetic", "kind_of_order_is_decided_in_this_method": true, "net_moment_μB_per_formula_unit": 0.99, "dimensions_of_bonding": 3, "is_polar": false, "nearest_neighbours_Å": {"Nb–O": 1.96, "Zn–O": 2.14, "Ba–O": 2.9}, "neighbours": {"Ba": "12 O at 2.90 Å [BaO₁₂ cuboctahedron]", "Zn": "6 O at 2.14 Å [ZnO₆ octahedron]", "Nb": "6 O (2 at 1.96 and 4 at 2.05 Å) [NbO₆ octahedron]", "O1": "2 Nb at 2.05 Å (180° apart) and 4 Ba at 2.90 Å", "O2": "1 Nb at 1.96 Å, 1 Zn at 2.14 Å (Nb–O–Zn 180°) and 4 Ba at 2.90 Å"}, "shortest_distances_of_other_pairs_Å": {"Ba–Zn": 3.55, "Ba–Nb": 3.55}, "lowest_mixture_of_other_formulas": [{"formula": "Ba5Nb4O15", "space_group": "P-3m1", "share_of_atoms": 0.6, "formation_energy_eV_per_atom": -3.21, "structure_is_from": "the Materials Project"}, {"formula": "Ba3ZnNb2O9", "space_group": "P-3m1", "share_of_atoms": 0.375, "formation_energy_eV_per_atom": -3.015, "structure_is_from": "the Materials Project"}, {"formula": "Zn", "share_of_atoms": 0.025}], "energy_above_that_mixture_meV_per_atom": 43}, "notes_on_the_results": {"notes": ["Through its 12 O, Ba shares faces with 6 Ba, 2 Zn and 6 Nb, and corners with 12 Ba. Through its 6 O, Zn shares faces with 8 Ba, and corners with 6 Nb. Through its 6 O, Nb shares faces with 8 Ba, and corners with 2 Zn and 4 Nb (Nb–O–Nb 180°).", "Its Fermi level lies about 0.4 eV above a gap of about 2.4 eV, with 1 electron between them for every 20 atoms. A functional without exact exchange, or a high symmetry, can spread out a carrier that the real crystal traps."]}, "run_times": {"relaxation_and_ground_state": ["The learned potential PET-MAD, first guess at the structure, which DFT may not use (20 atoms): 12 s on 4 vCPUs (AMD EPYC).", "r²SCAN single point, 6 runs (20 atoms): from 7 s (5×5×5 k-mesh, light settings) to 18 s (5×5×5 k-mesh, spin-polarised, light settings) on 4 vCPUs (AMD EPYC), summing to 71 s.", "r²SCAN single point, 3 runs (spin-polarised): from 9 s (20 atoms, 7×7×7 k-mesh) to 12 s (40 atoms, 54 k-points, light settings) on 16 vCPUs (AMD EPYC), summing to 32 s.", "r²SCAN relaxation (20 atoms, 6×6×6 k-mesh, 4 steps): 10 s on 16 vCPUs (AMD EPYC).", "r²SCAN single point with band energies, 2 runs (20 atoms, 7×7×7 k-mesh, spin-polarised): 10 s (bands at 7 k-points) and 18 s (bands at 50 k-points) on 16 vCPUs (AMD EPYC).", "Together these used 24 vCPU-minutes."]}}